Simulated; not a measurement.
{"formula": "K2MgMo2O8·2H2O", "space_group": "P-1", "property": "elastic stiffness", "method": {"name": "r²SCAN, from the stresses under strains of about 1% with the atoms relaxed, at 0 K", "program": "dft", "known_error": "In our tests of r²SCAN on semiconductors and insulators without moments, the bulk modulus was typically 6% from the measured one (167 crystals), and the shear modulus 4%, mostly too high (57)."}, "notes": ["The constants are the independent ones, in Voigt's notation, with x along a and y in the plane of a and b.", "The first three moduli are a polycrystal's, as Hill's means of Reuss's and Voigt's bounds, and they give the sound speeds and the Debye temperature. The hydrostatic bulk modulus is a single crystal's, in the limit of zero pressure. The minimum conductivity is Cahill's estimate of what vibrations alone would carry in the same solid fully disordered, at high temperature, and isn't the crystal's.", "An elastically stable crystal can still have unstable vibrations.", "The remaining notes are on the crystal's structure and ground state.", "In a wide-gap oxide of Ti, V, Nb, Ta, Mo or W, the gap in r²SCAN is typically 0 to 15% below the measured edge of absorption, by our tests."], "caution": "The crystal's structure or ground state is in some doubt; see the notes after the results.", "structure": {"cell": {"a": 5.862, "b": 6.486, "c": 7.7, "alpha": 110.9, "beta": 96.28, "gamma": 109.25}, "sites": [["K", "2i", 0.3383, 0.7108, 0.2425], ["Mg", "1a", 0, 0, 0], ["Mo", "2i", 0.3281, 0.6634, 0.7619], ["O", "2i", 0.0515, 0.986, 0.2672], ["O", "2i", 0.1007, 0.7055, 0.8917], ["O", "2i", 0.2378, 0.3507, 0.6255], ["O", "2i", 0.3547, 0.8128, 0.613], ["O", "2i", 0.3783, 0.2318, 0.0722], ["H", "2i", 0.0745, 0.1317, 0.7041], ["H", "2i", 0.123, 0.1314, 0.389]], "relaxed_in": "r²SCAN", "starting_structure": "a calculated one from the Materials Project"}, "values": {"bulk_modulus_GPa": 37.5, "shear_modulus_GPa": 19.4, "young_modulus_GPa": 49.6, "poisson_ratio": 0.28, "elastically_stable": true, "elastic_constants_GPa": {"C11": 90.2, "C12": 27.2, "C13": 13.0, "C22": 70.1, "C23": 18.8, "C33": 71.0, "C44": 14.5, "C55": 15.5, "C66": 20.4, "C14": 4.8, "C15": 0.8, "C16": -9.5, "C24": 6.7, "C25": 0.9, "C26": 10.4, "C34": 3.4, "C35": -3.9, "C36": 0.1, "C45": 1.8, "C46": 0.7, "C56": 3.9}, "density_g_per_cm3": 3.05, "hydrostatic_bulk_modulus_GPa": 36.3, "bulk_modulus_bounds_GPa": [36.3, 38.8], "shear_modulus_bounds_GPa": [17.2, 21.6], "universal_anisotropy_index": 1.4, "bulk_over_shear_modulus": 1.94, "young_moduli_along_x_y_z_GPa": [68.8, 48.8, 64.1], "linear_compressibilities_along_x_y_z_per_TPa": [6.76, 9.95, 10.9], "longitudinal_sound_speed_km_per_s": 4.56, "transverse_sound_speed_km_per_s": 2.52, "mean_sound_speed_km_per_s": 2.81, "debye_temperature_K": 354, "minimum_lattice_thermal_conductivity_W_per_m_K": 0.96}, "measured": ["Measured: density 3.037 g/cm³ (triclinic, X-ray density, X-ray powder diffraction)."], "ground_state": {"method": "r²SCAN", "program": "dft", "energy_above_hull_meV_per_atom": 0, "magnetic_order": "none"}, "notes_on_the_results": {"notes": ["The remaining notes are on the crystal's structure and ground state.", "Learned potentials relaxed some other structures of this formula and put them higher, and DFT didn't calculate them, so one may still be lower."]}, "run_times": {"this_property": ["r²SCAN relaxation in a fixed cell for the elastic constants, 13 runs (19 atoms, 80 k-points): from 18 s to 28 s (both of those: 6 steps) on 16 vCPUs (AMD EPYC), summing to 4.8 min."]}}